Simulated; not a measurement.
{"formula": "LaPtAuSi2", "space_group": "P4/nmm", "property": "electric field gradients and quadrupole couplings", "method": {"name": "r²SCAN", "program": "dft", "known_error": "These runs use's own PAW data, which differ from the ground state's."}, "notes": ["The gradients are for atoms at rest. Vzz is the tensor's principal value of largest size. A coupling is the size of eQVzz/h, for the isotope's tabulated quadrupole moment Q (Stone, IAEA, INDC(NDS)-0833, 2021). A site's number counts its element's sites in the structure's order.", "Spin–orbit coupling is left out, which can move the gradients at and beside Pt and Au. In our tests it moved some heavy elements' by next to nothing, and Bi's in Bi₂Se₃ by over half.", "We haven't compared a gradient at Pt with measurement, so the known error doesn't cover it."], "caution": "Some of these results are doubtful; see the notes after them.", "structure": {"origin_choice": 2, "cell": {"a": 4.34, "c": 10.044}, "sites": [["La", "2c", 0.25, 0.25, 0.2571], ["Pt", "2c", 0.25, 0.25, 0.6142], ["Au", "2a", 0.75, 0.25, 0], ["Si", "2b", 0.75, 0.25, 0.5], ["Si", "2c", 0.25, 0.25, 0.8564]], "relaxed_in": "r²SCAN", "starting_structure": "a guess, made by putting other elements into another crystal's structure, and relaxing or resizing it with learned potentials"}, "values": {"sites": {"La": {"Vzz_1e21_V_per_m2": 3.5, "asymmetry": 0.0, "isotope": "139La", "quadrupole_coupling_size_MHz": 17.4, "highest_NQR_line_MHz": 3.74}, "Pt": {"Vzz_1e21_V_per_m2": -2.51, "asymmetry": 0.0}, "Au": {"Vzz_1e21_V_per_m2": -16.2, "asymmetry": 0.0, "Vzz_axis": "along c", "isotope": "197Au", "quadrupole_coupling_size_MHz": 214, "highest_NQR_line_MHz": 107}, "Si1": {"Vzz_1e21_V_per_m2": -2.62, "asymmetry": 0.0}, "Si2": {"Vzz_1e21_V_per_m2": 0.02}}}, "ground_state": {"method": "r²SCAN", "program": "dft", "energy_above_hull_meV_per_atom": 0, "magnetic_order": "none"}, "notes_on_the_results": {"notes": ["By Löwdin's projections in the DFT code, Au's d orbitals hold 9.56 electrons, and dxy + dx²−y² − (dxz + dyz)/2 − dz² is +0.04, with z along the axis of Vzz. These counts move charge from anions to cations, so they compare only between sites with like neighbours, and to about 0.03 electron. A positive imbalance makes Vzz more positive, but uneven p orbitals, which aren't counted, often outweigh it.", "The gradient at Pt is what is left of large parts that cancel.", "The gradient at Au is less sure than the known error says. Those of linear gold(I) were 11 to 38% too small, and those of square-planar gold(III) up to 1.9 mm/s off, most of all where the measured one is near zero.", "At La, Pt, Si1 and Si2, a coarser mesh of k-points may change the gradient by up to a quarter, or by 0.04 × 10²¹ V/m² where it is small.", "At Si2 the asymmetry comes out as 0.00. Only Vzz is given as a value, and it shows only that the gradient is near zero, since in a metal so small a one may be mostly the k-mesh's noise."]}, "run_times": {"this_property": ["r²SCAN single point with electric field gradients (10 atoms, 2,048 k-points): 94 s on 4 vCPUs (Intel Xeon).", "r²SCAN single point with electric field gradients on a coarser k-mesh as a check (10 atoms, 968 k-points): 64 s on 4 vCPUs (Intel Xeon).", "r²SCAN single point (10 atoms, 486 k-points): 25 s on 4 vCPUs (AMD EPYC).", "Together these used 12 vCPU-minutes."]}}